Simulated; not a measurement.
{"property": "core-level binding energies and their shifts (XPS)", "surface": "bare Ta(110)", "species": "AlMe2Cl (chlorodimethylaluminium), after a reaction on the surface. It is split into C2H5Al (bonded to the surface's Ta), H (bonded to the surface's Ta) and Cl (bonded to the surface's Ta). Within the adsorbate 1 Al–Cl and 1 C–H bonds opened.", "structure_from": "r²SCAN+rVV10 in our DFT code relaxed it, after a search with a learned potential. That search was for the whole adsorbate and met this product on the way, so other products may lie lower, and the barrier to it wasn't calculated. In that functional it lies at -4.14 eV from the clean slab and the free adsorbate.", "series": ["Core levels of the products of the adsorption of the methylaluminium chlorides on bare Ta(110), changing the number of Cl", "Core levels of the products of the adsorption of compounds of Al on bare Ta(110), changing the ligands", "Core levels of the products of the adsorption of AlMe2Cl on the close-packed faces of bare metals, changing the metal"], "slab": "The slab was cut from the bulk crystal, with 4 atomic layers. The lowest 2 are held at the bulk's places. Here its cell has 64 Ta, Al, 2 C, 6 H and Cl in all, on 1.23 nm², which makes 0.81 of the added species per nm².", "definition": "A binding energy is the energy that takes one electron out of that atom's core shell, with the other electrons relaxed and the nuclei held, as in the main line of an X-ray photoelectron spectrum (XPS). It counts from the Fermi level. For a shift from a gas, the clean face's work function is added. A shift is this line less the other, so that a positive one is a higher binding energy. Its initial-state part is the change in the depth of the shell's Kohn–Sham level without a hole, and its final-state part is the rest, which is negative where the hole is better screened. Satellites, multiplets and vibrations are left out.", "method": "Plane-wave PAW DFT in VASP 6.6.1, in r²SCAN, RPBE and PBEsol, all on that one structure, with a cutoff of 450 eV, real-space projectors, Gaussian smearing of 0.15 eV, a shifted 3×3 mesh, and the Coulomb kernel cut off across the vacuum. The PAW files are Ta_pv, Al_GW, C, H and Cl_GW. Each energy is the difference of two self-consistent total energies, with and without the hole (ΔSCF). The hole is spherical and has no spin, and the rest of the core is frozen. The runs have no spin. The electron goes to the Fermi level. Our own classical correction, for a charge and its mirror image with the calculated dipole, takes out the repulsion of the hole's periodic images. Charges are Bader's, from critic2, and count the hole's own. They're only a rough guide to a shift, since a hole makes its atom's basin swell, and the border between two atoms of one element moves easily. So a species' gain of Bader electrons overstates what the hole draws from the slab, most of all where its atom is bonded to the surface. A bond here is a distance within about 0.4 Å of the sum of two covalent radii. For H that is 0.3 Å, so a line's fragment may be named without an H that bridges to the surface.", "scale": "The calculation gives only differences, so each functional is made to match one measured line of each element, which no shift depends on: Al 2p3/2 at 72.7 eV from the Fermi level in aluminium (as given by Preobrajenski et al., 2021); Cl 2p3/2 at 207.39 eV in HCl gas (as given by Beach, 1985); C 1s at 290.84 eV in CH4 gas (as given by Wang and Chong, 2025); Ta 4f7/2 at 21.6 eV from the Fermi level in tantalum (as given by the X-Ray Data Booklet).", "known_errors": "Our lab check was on faces of metals, clean and with atoms or small molecules. r²SCAN missed 19 measured shifts of the substrate's own top atoms by 0.07 eV on average, or 20% of their mean size (RPBE by 0.06 eV and PBEsol by 0.06 eV), and by 0.1 at most, and had the right sign in 15 of the 15 of 0.2 eV or more. It missed 34 binding energies by 0.20 eV on average, or 0.05% (RPBE by 0.26 eV and PBEsol by 0.27 eV), and by 0.7 at most. In a change of those from one species or surface to another it missed by 0.29 eV, or 23% of the changes' mean size. That met our own marks. It had no case like this one, with such a species on this sort of substrate, so these values' errors may be larger. The scale of Al is set in a metallic crystal, and carries over to other materials less well. On such scales r²SCAN's binding energies of gases were off from measurements by -0.1 to +0.1 eV for Sn, -1.2 to -0.3 eV for Ti, -1.1 to -0.3 eV for Cr, +0.3 to +0.4 eV for Fe and +0.2 to +0.9 eV for Co (at most 0.3%), and no other element was tested. A distance between such a line and another element's has that error too, and shifts between like compounds should be surer. On the molecules by which we chose the PAW files, r²SCAN's shifts differed on average from those of all-electron PySCF, whose whole core relaxes, by 0.15 eV for Al (6%; 6 molecules; 0.09 eV in the final-state part alone), 0.09 eV for Cl (3%; 7 molecules; 0.03 eV in the final-state part alone), 0.05 eV for C (1%; 10 molecules; 0.03 eV in the final-state part alone) and 0.19 eV for Ta (6%; 3 molecules; 0.07 eV in the final-state part alone). In tests on Al, Cu or Ru, a line moved by 0.02 eV on average and 0.07 at most with the holes twice as far apart, at the same coverage (6 holes, in PBEsol); by 0.01 eV on average and 0.02 at most with a finer k-mesh (6 holes, in PBEsol); by 0.04 eV on average and 0.14 at most with a cutoff of 600 eV and exact projectors (6 holes, in r²SCAN). At the top of a tall species the holes' distance moved one by 0.11 eV. No thicker slab of a metal was tested. No shift of a surface species from a free molecule was checked against measurements, and such a one also has the error of the face's vacuum level. The lines are for this coverage, and include the field of the species in the other cells. In three PBEsol tests outside metals, a quarter of the coverage moved a line by 0.14 to 0.37 eV, or 14 to 27% of the species' change to the vacuum level. A line also depends on its structure: bonds 0.02 Å shorter moved one molecule's Hf 4f by 0.22 eV.", "not_calculated": "The lines of 2 further sorts of atom in or beside the species.", "substrate": {"about": "Its own lines are of a hole in a supercell of 64 atoms of the bulk crystal, at the slab's calculated lattice. The scales' crystals have lattices of their own, so even a pure metal's line can differ a little from the one that sets its scale.", "binding_energy_eV": {"Ta 4f7/2": {"r²SCAN": 21.57, "RPBE": 21.57, "PBEsol": 21.57}}, "clean_face's_work_function_eV": {"r²SCAN": 4.89, "RPBE": 4.66, "PBEsol": 4.88}, "work_function_with_the_species_in_r²SCAN_eV": 4.45}, "lines": [{"line": "Al 2p3/2", "atom": "Al1", "which_is": "Al in C2H5Al, bonded to 2 C, and to 3 Ta of the surface", "atoms_like_it_with_itself": 1, "bond_lengths_ang": {"C": [1.95, 2.21], "surface Ta": [2.7, 2.77, 3.04]}, "height_over_the_clean_face's_outermost_heavy_atom_ang": 2.2, "binding_energy_eV": {"r²SCAN": 72.44, "RPBE": 72.51, "PBEsol": 72.53}, "shifts": [{"from": "free AlMe2Cl's Al bonded to 2 C and Cl", "eV": {"r²SCAN": -3.13, "RPBE": -3.17, "PBEsol": -2.95}, "initial-state_part_in_r²SCAN_eV": 0.31, "final-state_part_in_r²SCAN_eV": -3.44}], "in_r²SCAN": {"bader_charge_without_and_with_the_hole_e": [1.21, 0.56], "species'_gain_of_bader_electrons_with_the_hole": 1.33, "correction_for_the_hole's_images_already_included_eV": -0.01}}, {"line": "Cl 2p3/2", "atom": "Cl2", "which_is": "Cl, bonded to 3 Ta of the surface", "atoms_like_it_with_itself": 1, "bond_lengths_ang": {"surface Ta": [2.54, 2.59, 2.63]}, "height_over_the_clean_face's_outermost_heavy_atom_ang": 1.9, "binding_energy_eV": {"r²SCAN": 199.74, "RPBE": 199.76, "PBEsol": 199.79}, "shifts": [{"from": "free AlMe2Cl's Cl bonded to Al", "eV": {"r²SCAN": -0.72, "RPBE": -0.87, "PBEsol": -0.7}, "initial-state_part_in_r²SCAN_eV": 2.53, "final-state_part_in_r²SCAN_eV": -3.25}], "in_r²SCAN": {"bader_charge_without_and_with_the_hole_e": [-0.74, -0.18], "species'_gain_of_bader_electrons_with_the_hole": 0.52, "correction_for_the_hole's_images_already_included_eV": 0.0}}, {"line": "C 1s", "atom": "C3", "which_is": "C in C2H5Al, bonded to 2 H and Al, and to 2 Ta of the surface", "atoms_like_it_with_itself": 1, "bond_lengths_ang": {"H": [1.09, 1.14], "Al": [2.21], "surface Ta": [2.12, 2.41]}, "height_over_the_clean_face's_outermost_heavy_atom_ang": 1.8, "binding_energy_eV": {"r²SCAN": 283.14, "RPBE": 283.25, "PBEsol": 283.38}, "shifts": [{"from": "free AlMe2Cl's C bonded to 3 H and Al", "eV": {"r²SCAN": -1.87, "RPBE": -1.98, "PBEsol": -1.73}, "initial-state_part_in_r²SCAN_eV": 1.91, "final-state_part_in_r²SCAN_eV": -3.78}], "in_r²SCAN": {"bader_charge_without_and_with_the_hole_e": [-1.2, -1.58], "species'_gain_of_bader_electrons_with_the_hole": 0.81, "correction_for_the_hole's_images_already_included_eV": 0.0}}, {"line": "C 1s", "atom": "C4", "which_is": "C in C2H5Al, bonded to 3 H and Al", "atoms_like_it_with_itself": 1, "bond_lengths_ang": {"H": [1.09, 1.09, 1.09], "Al": [1.95]}, "height_over_the_clean_face's_outermost_heavy_atom_ang": 4.2, "doubt": "The hole draws much of an electron from the slab, although it lies over 4 Å above the surface. That state may be weak in a spectrum, whose main line would then lie higher.", "binding_energy_eV": {"r²SCAN": 283.52, "RPBE": 283.63, "PBEsol": 283.65}, "shifts": [{"from": "free AlMe2Cl's C bonded to 3 H and Al", "eV": {"r²SCAN": -1.5, "RPBE": -1.6, "PBEsol": -1.47}, "initial-state_part_in_r²SCAN_eV": 0.5, "final-state_part_in_r²SCAN_eV": -2.0}], "in_r²SCAN": {"bader_charge_without_and_with_the_hole_e": [-0.78, -1.38], "species'_gain_of_bader_electrons_with_the_hole": 0.76, "correction_for_the_hole's_images_already_included_eV": -0.16}}, {"line": "Ta 4f7/2", "atom": "Ta5", "which_is": "surface Ta bonded to H and 10 Ta, and to C and Al of the species", "atoms_like_it_with_itself": 1, "bond_lengths_ang": {"H": [2.23], "Ta": "2.79 to 3.40", "species C": [2.12], "species Al": [2.7]}, "height_over_the_clean_face's_outermost_heavy_atom_ang": 0.1, "binding_energy_eV": {"r²SCAN": 22.2, "RPBE": 22.14, "PBEsol": 22.12}, "shifts": [{"from": "the substrate's own line", "eV": {"r²SCAN": 0.63, "RPBE": 0.58, "PBEsol": 0.55}, "initial-state_part_in_r²SCAN_eV": 0.64, "final-state_part_in_r²SCAN_eV": -0.01}], "in_r²SCAN": {"bader_charge_without_and_with_the_hole_e": [0.34, -0.45], "correction_for_the_hole's_images_already_included_eV": 0.0}}, {"line": "Ta 4f7/2", "atom": "Ta6", "which_is": "surface Ta bonded to H and 10 Ta", "atoms_like_it_with_itself": 1, "bond_lengths_ang": {"H": [1.9], "Ta": "2.75 to 3.30"}, "height_over_the_clean_face's_outermost_heavy_atom_ang": 0.0, "binding_energy_eV": {"r²SCAN": 21.87, "RPBE": 21.84, "PBEsol": 21.84}, "shifts": [{"from": "the substrate's own line", "eV": {"r²SCAN": 0.3, "RPBE": 0.28, "PBEsol": 0.28}, "initial-state_part_in_r²SCAN_eV": 0.36, "final-state_part_in_r²SCAN_eV": -0.06}], "in_r²SCAN": {"bader_charge_without_and_with_the_hole_e": [0.14, -0.58], "correction_for_the_hole's_images_already_included_eV": 0.0}}, {"line": "Ta 4f7/2", "atom": "Ta7", "which_is": "surface Ta bonded to H and 10 Ta", "atoms_like_it_with_itself": 1, "bond_lengths_ang": {"H": [2.05], "Ta": "2.76 to 3.35"}, "height_over_the_clean_face's_outermost_heavy_atom_ang": 0.1, "binding_energy_eV": {"r²SCAN": 22.2, "RPBE": 22.16, "PBEsol": 22.16}, "shifts": [{"from": "the substrate's own line", "eV": {"r²SCAN": 0.64, "RPBE": 0.59, "PBEsol": 0.59}, "initial-state_part_in_r²SCAN_eV": 0.76, "final-state_part_in_r²SCAN_eV": -0.12}], "in_r²SCAN": {"bader_charge_without_and_with_the_hole_e": [0.18, -0.51], "correction_for_the_hole's_images_already_included_eV": 0.0}}, {"line": "Ta 4f7/2", "atom": "Ta8", "which_is": "surface Ta bonded to H and 10 Ta, and to C and Cl of the species", "atoms_like_it_with_itself": 1, "bond_lengths_ang": {"H": [2.06], "Ta": "2.82 to 3.45", "species C": [2.41], "species Cl": [2.59]}, "height_over_the_clean_face's_outermost_heavy_atom_ang": 0.1, "binding_energy_eV": {"r²SCAN": 22.44, "RPBE": 22.38, "PBEsol": 22.37}, "shifts": [{"from": "the substrate's own line", "eV": {"r²SCAN": 0.88, "RPBE": 0.82, "PBEsol": 0.8}, "initial-state_part_in_r²SCAN_eV": 0.98, "final-state_part_in_r²SCAN_eV": -0.1}], "in_r²SCAN": {"bader_charge_without_and_with_the_hole_e": [0.57, -0.12], "correction_for_the_hole's_images_already_included_eV": 0.0}}, {"line": "Ta 4f7/2", "atom": "Ta9", "which_is": "surface Ta bonded to 10 Ta, and to Cl and Al of the species", "atoms_like_it_with_itself": 1, "bond_lengths_ang": {"Ta": "2.72 to 3.40", "species Cl": [2.63], "species Al": [3.04]}, "height_over_the_clean_face's_outermost_heavy_atom_ang": 0.0, "binding_energy_eV": {"r²SCAN": 21.99, "RPBE": 21.97, "PBEsol": 21.98}, "shifts": [{"from": "the substrate's own line", "eV": {"r²SCAN": 0.42, "RPBE": 0.4, "PBEsol": 0.41}, "initial-state_part_in_r²SCAN_eV": 0.51, "final-state_part_in_r²SCAN_eV": -0.09}], "in_r²SCAN": {"bader_charge_without_and_with_the_hole_e": [0.12, -0.61], "correction_for_the_hole's_images_already_included_eV": 0.0}}], "agreement_of_the_functionals": {"shifts_whose_sign_they_agree_on": 9, "shifts_whose_sign_they_disagree_on": 0, "their_mean_span": "0.11 eV, or 10% of the shifts' mean size"}, "clean_face's_top_atoms'_binding_energies_in_r²SCAN_eV": ["Ta bonded to 10 Ta, 0.0 Å deep: 21.91", "Ta bonded to 14 Ta, 2.2 Å deep: 21.58"], "structure": {"about": "In Å, with z along the outward normal. The atoms with lines are numbered, and the rest of the species and the slab's nearest atoms follow.", "cell_ang": [[11.41, 0.0, 0.0], [-3.803, 10.757, 0.0], [0.0, 0.0, 22.0]], "atoms": ["Al1 0.00 0.00 0.00", "Cl2 -0.97 3.12 -0.35", "C3 -2.14 0.23 -0.48", "C4 0.24 0.16 1.93", "Ta5 -1.39 -0.76 -2.19", "Ta6 6.07 2.14 -2.29", "Ta7 -4.36 -0.58 -2.19", "Ta8 -2.49 1.98 -2.10", "Ta9 0.56 2.03 -2.20", "H -0.01 1.16 2.27", "H 1.28 -0.03 2.21", "H -0.39 -0.55 2.46", "H -2.65 -0.78 -0.36", "H -2.43 0.78 0.42", "H 7.27 1.18 -1.17", "Ta -0.47 4.78 -2.21", "Ta 3.27 2.05 -2.23", "Ta 7.11 3.41 -4.49", "Ta -7.12 -0.65 -2.23", "Ta 5.20 0.71 -4.49", "Ta 1.48 -0.65 -2.25", "Ta -0.43 -3.38 -2.21", "Ta -3.35 0.70 -4.46", "Ta 1.41 3.39 -4.49", "Ta -0.49 0.71 -4.45", "Ta 5.16 4.80 -2.24", "Ta -5.25 -1.97 -4.48", "Ta -2.41 -2.00 -4.52", "Ta -1.46 3.38 -4.43", "Ta -3.41 4.77 -2.24", "Ta -3.31 -3.33 -2.29", "Ta 4.25 3.41 -4.50", "Ta 0.45 -1.99 -4.48", "Ta 2.37 0.71 -4.50", "Ta 2.37 4.75 -2.27", "Ta -6.19 -3.31 -2.26"]}, "run_times": ["the ground state of a slab in VASP, in PBEsol and then RPBE and then r²SCAN (74 atoms): 1,843 s on 16 vCPUs (AMD EPYC).", "a core hole of a slab in VASP, in PBEsol and then RPBE and then r²SCAN, 9 runs (74 atoms): 1,883 to 3,627 s each on 16 vCPUs (AMD EPYC, Intel Xeon)."]}